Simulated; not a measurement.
{"formula": "Tl2ThSe3", "space_group": "C2/m", "property": "band gap", "method": {"name": "HSE06, without phonons or spin–orbit coupling, but for the values that name the coupling", "program": "dft", "known_error": "In our tests on 56 compounds of Tl, Pb or Bi, HSE06 without spin–orbit coupling missed the measured gap by 0.5 eV on average, and was usually too wide."}, "notes": ["The change that spin–orbit coupling makes to the gap is from HSE06 made self-consistent with it.", "In our tests on 16 gaps under 4 eV, HSE06 with the coupling was 0.2 eV narrower than measured on average, and it can be 1 eV narrower in an ionic crystal.", "Coordinates of k are in the reciprocal axes of the conventional cell."], "structure": {"cell": {"a": 7.654, "b": 13.019, "c": 7.952, "beta": 107.73}, "sites": [["Tl", "2a", 0, 0, 0], ["Tl", "2d", 0, 0.5, 0.5], ["Tl", "4g", 0, 0.3472, 0], ["Th", "4h", 0, 0.1687, 0.5], ["Se", "4i", 0.2025, 0, 0.7075], ["Se", "8j", 0.2397, 0.185, 0.2758]], "relaxed_in": "r²SCAN+rVV10", "starting_structure": "a calculated one from the Alexandria database"}, "values": {"band_gap_eV": 2.35, "gap_type": "indirect", "valence_top_at": "zone-boundary point k = (0, 0, 0.5)", "conduction_bottom_at": "zone-boundary point k = (0.5, 0.5, −0.5)", "least_direct_gap_eV": 2.61, "least_direct_gap_at": "zone-boundary point k = (0, 1, 0)", "band_gap_with_spin_orbit_eV": 2.14, "least_direct_gap_with_spin_orbit_eV": 2.39}, "ground_state": {"method": "r²SCAN+rVV10", "program": "dft", "energy_above_hull_meV_per_atom": 0, "band_gap_eV": 2.02, "band_gap_with_spin_orbit_eV": 1.84, "magnetic_order": "none"}, "run_times": {"this_property": ["HSE06 single point with band energies, 2 runs (12 atoms): 31 s (3×3×3 k-mesh, bands at 8 k-points) and 31 s (18 k-points, bands at 2 k-points) on 16 vCPUs (Intel Xeon).", "HSE06+SOC single point with band energies (12 atoms, 18 k-points, bands at 2 k-points): 3.2 min on 32 vCPUs (Intel Xeon).", "Together these used 2.0 vCPU-hours."]}}